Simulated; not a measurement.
{"formula": "CaYMg2Au4", "space_group": "R-3m", "property": "Mössbauer parameters", "of": {"nucleus": "197Au"}, "method": {"name": "r²SCAN", "program": "dft", "known_error": "Those of linear gold(I) were 11 to 38% too small, and those of square-planar gold(III) up to 1.9 mm/s off, most of all where the measured one is near zero."}, "notes": ["Spin–orbit coupling is left out, which can move the gradients at and beside Au. In our tests it moved some heavy elements' by next to nothing, and Bi's in Bi₂Se₃ by over half.", "The line was fitted to shifts from −1.47 to +2.45 mm/s, so one outside that range may be further off."], "caution": "Some of these results are doubtful; see the notes after them.", "values": {"sites": {"Au1": {"isomer_shift_mm_per_s": null, "quadrupole_splitting_mm_per_s": 0.11, "Vzz_1e21_V_per_m2": 1.05, "asymmetry": 0, "Vzz_axis": "along c (along its bonds to Ca and Mg)"}, "Au2": {"isomer_shift_mm_per_s": null, "quadrupole_splitting_mm_per_s": 0.16, "Vzz_1e21_V_per_m2": 1.55, "asymmetry": 0, "Vzz_axis": "along c (along its bonds to Mg and Y)"}}}, "structure": {"cell": {"a": 4.893, "c": 23.85}, "sites": [["Ca", "3a", 0, 0, 0], ["Y", "3b", 0, 0, 0.5], ["Mg", "6c", 0, 0, 0.2511], ["Au", "6c", 0, 0, 0.1276], ["Au", "6c", 0, 0, 0.3763]], "relaxed_in": "r²SCAN", "starting_structure": "a calculated one from the Alexandria database"}, "ground_state": {"method": "r²SCAN", "program": "dft", "energy_above_hull_meV_per_atom": 34, "magnetic_order": "none"}, "notes_on_the_results": {"notes": ["The parameters are for atoms at rest. Velocities are for the γ ray of 77.3 keV. The splitting has the sign of eQVzz, for the ground level's tabulated quadrupole moment Q of +547 mb (Stone, IAEA, INDC(NDS)-0833, 2021). A site's number counts its element's sites in the structure's order.", "At Au1 the isomer shift comes out as +5.61 mm/s.", "At Au2 the isomer shift comes out as +5.74 mm/s.", "At Au2, a coarser mesh of k-points changes the quadrupole splitting by 0.02 mm/s.", "By Löwdin's projections in the DFT code, Au1's d orbitals hold 9.70 electrons, and dxy + dx²−y² − (dxz + dyz)/2 − dz² is −0.02, with z along the axis of Vzz; Au2's d orbitals hold 9.74 electrons, and dxy + dx²−y² − (dxz + dyz)/2 − dz² is +0.02, with z along the axis of Vzz. These counts move charge from anions to cations, so they compare only between sites with like neighbours, and to about 0.03 electron. A positive imbalance makes Vzz more positive, but uneven p orbitals, which aren't counted, often outweigh it.", "The isomer shift is against a source in Pt, from the density at the nucleus by a straight line that is fitted to the measured shifts of 12 sites. It misses those by nearly a fifth of their range, so the shift isn't given as a value."]}, "run_times": {"this_property": ["r²SCAN single point with electric field gradients (8 atoms, 2,704 k-points): 61 s on 4 vCPUs (Intel Xeon).", "r²SCAN single point with electric field gradients on a coarser k-mesh as a check (8 atoms, 1,323 k-points): 1.8 min on 4 vCPUs (Intel Xeon).", "r²SCAN single point (8 atoms, 500 k-points): 18 s on 4 vCPUs (AMD EPYC).", "Together these used 12 vCPU-minutes."]}}